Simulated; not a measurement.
{"formula": "Nb2RhGa3", "space_group": "P6_3/mmc", "property": "plasma frequency and Fermi velocity", "method": {"name": "r²SCAN", "program": "The DFT code and BoltzTraP2 26.3.1", "known_error": "In our tests on 28 metals, its plasma frequencies missed the measured ones by 13% in the median and were mostly too high, most of all in the magnets Fe and FeSn, at 1.7 and 2.6 times the measured."}, "notes": ["BoltzTraP2 interpolated the bands from 585 irreducible k-points. The sums over the Fermi surface are at 300 K, without spin–orbit coupling. The plasma frequency is Drude's, unscreened. All electrons are taken to have one mean free path λ, which isn't calculated. Correlations that make electrons heavier are left out."], "structure": {"cell": {"a": 5.159, "c": 7.931}, "sites": [["Nb", "4f", "1/3", "2/3", 0.0722], ["Rh", "2a", 0, 0, 0], ["Ga", "6h", 0.8286, 0.6572, 0.25]], "relaxed_in": "r²SCAN", "starting_structure": "a calculated one from the Alexandria database"}, "values": {"plasma_frequency_eV": 3.08, "rms_fermi_velocity_1e5_m_per_s": 3.49, "resistivity_times_mean_free_path_1e-16_ohm_m2": 19.7, "lowest_plasma_frequency_eV": 2.89, "highest_plasma_frequency_eV": 3.42, "resistivity_times_mean_free_path_along_best_axis_1e-16_ohm_m2": 15.2, "resistivity_times_mean_free_path_along_worst_axis_1e-16_ohm_m2": 23.0}, "ground_state": {"method": "r²SCAN", "program": "dft", "energy_above_hull_meV_per_atom": 0, "magnetic_order": "none"}, "notes_on_the_results": {"notes": ["The plasma frequency is 2.89 eV in the ab plane and 3.42 along c, with a root mean square of 3.08. On their own k-mesh, these sums have 0.45 states per eV and atom at the Fermi level.", "The resistivity times λ is 23.0 × 10⁻¹⁶ Ω m² in the ab plane and 15.2 along c, with a harmonic mean of 19.7."]}, "run_times": {"this_property": ["r²SCAN single point with band energies (12 atoms, 320 k-points, bands at 48 k-points): 19 s on 4 vCPUs (AMD EPYC).", "r²SCAN single point with band energies, 6 runs (12 atoms, 320 k-points): from 9 s (bands at 105 k-points) to 21 s (bands at 320 k-points) on 16 vCPUs (AMD EPYC), summing to 97 s.", "BoltzTraP2, band interpolation and Boltzmann transport, 4 runs (12 atoms, 5 bands): from 3 s (48 irreducible k-points) to 4 s (585 irreducible k-points) on 4 vCPUs, summing to 13 s.", "Together these used 28 vCPU-minutes."]}}